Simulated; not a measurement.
{"formula": "La2MoO6", "space_group": "I-42m", "property": "relaxed structure and formation energy", "method": {"name": "r²SCAN", "program": "dft", "known_error": "On oxides and halides in our tests, it missed measured formation enthalpies by 0.07 eV per atom and volumes by 1% on average."}, "notes": ["A learned potential took the relaxation's first steps, and DFT finished it. No distortion of lower symmetry was looked for, except any that an order of spins or orbitals brings, so the crystal may be unstable against one.", "The hull is built from a list of measured and predicted phases of these elements, in the same method. Most of those were relaxed by a learned potential and then loosely by DFT, which in a few left the potential's cell as it was.", "In our tests the cohesive energies of 22 transition metals missed by 0.4 eV per atom on average, and a compound carries its elements' errors in proportion.", "A label such as O1 counts that element's sites, in the structure's order.", "The formation energy is relative to double hcp La, bcc Mo and O₂ molecules.", "A real form can lie above another if it is made at high pressure or temperature. DFT can also misrank two forms, as r²SCAN puts rutile above anatase, and hcp Co above bcc.", "In a wide-gap oxide of Ti, V, Nb, Ta, Mo or W, the gap in r²SCAN is typically 0 to 15% below the measured edge of absorption, by our tests."], "caution": "Some of these results are doubtful; see the notes after them.", "structure": {"cell": {"a": 4.288, "c": 16.214}, "sites": [["La", "4e", 0, 0, 0.3202], ["Mo", "2a", 0, 0, 0], ["O", "4d", 0, 0.5, 0.25], ["O", "8i", 0.231, 0.231, 0.0662]], "relaxed_in": "r²SCAN", "before_relaxation": {"source": "a calculated one from the Materials Project", "space_group": "I-42m", "cell": {"a": 4.317, "c": 16.309}, "sites": [["La", "4e", 0, 0, 0.3196], ["Mo", "2a", 0, 0, 0], ["O", "4d", 0, 0.5, 0.25], ["O", "8i", 0.2329, 0.2329, 0.0673]]}}, "values": {"formation_energy_eV_per_atom": -3.096, "energy_above_hull_meV_per_atom": 84, "cohesive_energy_eV_per_atom": 6.49, "band_gap_eV": 3.97, "gap_is_direct": false, "least_direct_gap_eV": 4.07, "density_g_per_cm3": 5.23, "volume_Å3_per_atom": 16.56, "magnetic_order": "none", "dimensions_of_bonding": 3, "is_polar": false, "nearest_neighbours_Å": {"Mo–O": 1.76, "La–O": 2.43}, "neighbours": {"La": "6 O (4 at 2.43 and 2 at 2.46 Å) [LaO₆ trigonal prism]", "Mo": "4 O at 1.76 Å [MoO₄ tetrahedron, angles 105 to 112°]", "O1": "4 La at 2.43 Å", "O2": "1 Mo at 1.76 Å and 1 La at 2.46 Å"}, "shortest_distances_of_other_pairs_Å": {"La–La": 3.79}, "lowest_mixture_of_other_formulas": [{"formula": "La2Mo2O9", "space_group": "P-1", "share_of_atoms": 0.578, "formation_energy_eV_per_atom": -2.894, "structure_is_by_analogy": true}, {"formula": "La6MoO12", "space_group": "R-3", "share_of_atoms": 0.422, "formation_energy_eV_per_atom": -3.437, "structure_is_from": "Alexandria"}], "energy_above_that_mixture_meV_per_atom": 28}, "measured": ["Measured: band gap 3.65 eV (powder, absorption edge from reflection spectrum).", "Measured: volume 14.85 Å³/atom (diffraction)."], "notes_on_the_results": {"notes": ["In a separate calculation of its elastic constants at 0 K, a strain lowered the structure's energy, so it came out mechanically unstable. These values are for it undistorted.", "The crystal lies 84 meV per atom above another structure of this formula, one from the Materials Project in space group I4_1/acd. That structure has a formation energy of −3.180 eV per atom and 15.0 Å³ per atom, and is listed with 36 atoms in its primitive cell. On its own mesh of k-points, that structure's gap is 3.1 eV in r²SCAN. The Materials Project or the COD lists a sample in that space group.", "The relaxed crystal is itself among the listed phases, one from the Materials Project, and the Materials Project or the COD lists a sample in its space group.", "No moments survive from a start with parallel spins.", "The band gap is indirect, from a point near k = (0.27, 0.27, 0) to the zone-boundary point k = (0, 0, 1). The least direct gap lies at the zone-boundary point k = (0, 0, 1). Here k is in the reciprocal axes of the conventional cell."]}, "run_times": {"relaxation_and_ground_state": ["r²SCAN single point, 2 runs (9 atoms): 9 s (243 k-points) and 33 s (64 k-points, spin-polarised) on 4 vCPUs (Intel Xeon).", "r²SCAN relaxation (9 atoms, 64 k-points, 5 steps): 19 s on 4 vCPUs (Intel Xeon).", "r²SCAN single point with band energies, 2 runs (9 atoms, 64 k-points): 6 s (bands at 10 k-points) and 11 s (bands at 56 k-points) on 4 vCPUs (Intel Xeon).", "Together these used 5.2 vCPU-minutes."]}}